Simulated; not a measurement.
{"formula": "LiBa2GaS4", "space_group": "P2_1/m", "property": "band gap under pressure", "method": {"name": "r²SCAN+rVV10, from cells of slightly less and more volume with the shape and atoms relaxed, at 0 K", "program": "dft", "known_error": "In our tests of r²SCAN on nine mostly stiff crystals without moments, the gap's dE/d ln V was on average 1.0 eV from the measured one and its dE/dP 7 meV per GPa, though a soft crystal's error per GPa can be many times that."}, "notes": ["The remaining notes are on the crystal's structure and ground state.", "The gap in r²SCAN+rVV10 is typically 20 to 30% too narrow, by our tests."], "values": {"gap_slope_with_pressure_meV_per_GPa": -64.0, "gap_slope_with_log_volume_eV": 3.0, "least_direct_gap_slope_with_log_volume_eV": 4.06, "hydrostatic_bulk_modulus_GPa": 46.9}, "structure": {"cell": {"a": 7.211, "b": 6.952, "c": 8.226, "beta": 106.59}, "sites": [["Li", "2e", 0.2213, 0.25, 0.3055], ["Ba", "2e", 0.745, 0.25, 0.4367], ["Ba", "2e", 0.7599, 0.25, 0.9398], ["Ga", "2e", 0.2234, 0.25, 0.8042], ["S", "2e", 0.3957, 0.25, 0.0847], ["S", "2e", 0.4018, 0.25, 0.6132], ["S", "4f", 0.0116, 0.0011, 0.7471]], "relaxed_in": "r²SCAN+rVV10", "starting_structure": "a calculated one from the Open Quantum Materials Database"}, "ground_state": {"method": "r²SCAN+rVV10", "program": "dft", "energy_above_hull_meV_per_atom": 0, "band_gap_eV": 2.47, "magnetic_order": "none"}, "notes_on_the_results": {"notes": ["With 2% less and more volume (steps of 0.02 in ln V), and the shape and atoms relaxed, the pressure changes by +0.98 and −0.90 GPa, which is a bulk modulus of 46.9 GPa. Each 1% of volume changes a by 0.26%, b by 0.43% and c by 0.30%, and the angles too.", "The r²SCAN+rVV10 gap changes by −64 meV when squeezed and by +56 meV when stretched, so dE/d ln V is 3.00 eV and dE/dP is −64.0 meV per GPa.", "The least direct gap changes by −83 meV when squeezed and by +79 meV when stretched, so its dE/d ln V is 4.06 eV and its dE/dP is −86.5 meV per GPa."]}, "run_times": {"this_property": ["r²SCAN+rVV10 relaxation in a fixed cell, 7 runs (16 atoms, 96 k-points): from 13 s (3 steps) to 24 s (5 steps) on 16 vCPUs (AMD EPYC), summing to 2.3 min.", "r²SCAN+rVV10 single point with band energies, 3 runs (16 atoms, 24 k-points): from 9 s (bands at 50 k-points) to 10 s (bands at 35 k-points) on 16 vCPUs (AMD EPYC), summing to 29 s.", "Together these used 44 vCPU-minutes."]}}